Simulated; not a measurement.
{"formula": "Li2O2", "space_group": "P6_3/mmc", "property": "point defect", "of": {"defect": "O vacancy"}, "method": {"name": "DD-RSH-CAM supercell at one k-point, with the atoms held where r²SCAN left them after a search in PBEsol, and corrected for its size", "program": "VASP 6.6.1, with our DFT code for the band gap and the permittivities, and pydefect 0.10.1 for the correction", "known_error": "Seven anion vacancies' levels were 0.2 eV from measured ones on average."}, "notes": ["Charges from +2 to −2 were calculated, in a supercell of 96 atoms whose images lie 9.8 Å apart. There, at one k-point, VASP relaxed eight defect structures with PBEsol, and then, with r²SCAN, the best at each charge that the defect held. A relaxation stops, often at its first step in the second functional, once it is predicted to gain under 4 meV more in the first or 8 meV in the second, and that gain is counted. One that runs out of steps may have up to 50 meV left. The size correction (after Kumagai and Oba) uses a static permittivity of 7.2 to 11.5 by axis.", "In our tests on nine oxides of Zn, Cd or main-group metals, DD-RSH-CAM's gap was always wider than the measured one, by 0.7 eV on average. So this gap may be too wide, and levels may lie nearer one edge or both than is given.", "The remaining notes are on the crystal's structure and ground state.", "The gap in r²SCAN is typically 20 to 30% too narrow, by our tests."], "caution": "Some of these results are doubtful; see the notes after them.", "structure": {"cell": {"a": 3.112, "c": 7.595}, "sites": [["Li", "2a", 0, 0, 0], ["Li", "2c", "1/3", "2/3", 0.25], ["O", "4f", "1/3", "2/3", 0.6494]], "relaxed_in": "r²SCAN", "starting_structure": "a calculated one from the Materials Project"}, "values": {"host_band_gap_eV": 7.33, "stable_charges": null, "transition_levels": [{"charges": "0/-1", "above_valence_band_eV": null, "below_conduction_band_eV": null}, {"charges": "-1/-2", "above_valence_band_eV": null, "below_conduction_band_eV": null}]}, "ground_state": {"method": "r²SCAN", "program": "our DFT code", "energy_above_hull_meV_per_atom": 0, "magnetic_order": "none"}, "notes_on_the_results": {"notes": ["VASP then ran DD-RSH-CAM on three of the defect's structures and on the perfect cell, with the atoms held. Those are the states that were stable in r²SCAN or might become so, and the hybrid hasn't tested any other charge. The valence-band top is the perfect cell's highest level, moved by r²SCAN's step from its k-point to the true top, and the gap of 7.3 eV is DD-RSH-CAM's by our DFT code. DD-RSH-CAM's share of exact exchange falls from 100% at short range to 35% at long range, which is the inverse of the crystal's electronic permittivity, and is half way between at 0.3 Å.", "The study in r²SCAN has these doubts. At a charge of −1, but for the move of the conduction-band bottom to HSE06's, electrons are bound hardly more deeply than in the perfect crystal, if at all, and may lie on the host. So that charge isn't counted. A separate search, for the crystal's doping limits, found this defect lower, with a formation energy at the valence-band top of 8.63 eV at a charge of −3 and 12.30 eV at −4. So which charges are stable isn't settled, nor is any level or energy that this undercuts. Whether a charge more negative than 0 is stable isn't known, since that turns on an energy that this method can't give. The hybrid ran only on its structures, so a level beside a charge of −1, −3 and −4 isn't settled here either.", "As the Fermi level rises through the gap, the defect's charge seems to go from 0 to −1, then −2. (0/−1) isn't settled, and came out 3.99 eV above the valence-band top and 3.34 eV below the conduction-band bottom. (−1/−2) isn't settled, and came out 4.31 eV above the valence-band top and 3.02 eV below the conduction-band bottom. No positive state was found to be stable in the gap.", "Counting from the valence-band top, the study from r²SCAN's energies, in HSE06's gap of 4.4 eV, has (0/−1) at 2.09 eV; (−1/−2) at 2.78 eV. That puts (0/−1) 2.35 eV and (−1/−2) 1.66 eV below HSE06's conduction-band bottom. Not all of that study's levels are settled.", "At a charge of 0, its nearest O (at first 1.53 Å away) moves about 0.15 Å inwards. At a charge of −1, with one unpaired electron and 90% of the atoms' spin on two O, its nearest O (at first 1.53 Å away) moves about 0.15 Å inwards. At a charge of −2, its nearest O (at first 1.53 Å away) moves about 0.1 Å inwards.", "At a charge of −2, DD-RSH-CAM leaves a force of 1.5 eV/Å, net of any in the perfect cell, on an atom, so that state might gain up to some tenths of an eV by relaxing."]}, "run_times": {"this_property": ["Our DFT code, r²SCAN DFPT permittivity and Born charges with their ground state (8 atoms, 324 k-points, 400-point k-mesh for the field's response in a reduced basis): 41 s on 4 vCPUs (AMD EPYC).", "Our DFT code, RPA@r²SCAN dielectric matrix at one q-point with its ground state (8 atoms, 9 k-points, 572 empty bands, 150 eV screening cutoff): 6 s on 4 vCPUs (Intel Xeon).", "Our DFT code, DD-RSH-CAM single point (8 atoms, 192 k-points): 8 s on 16 vCPUs (AMD EPYC).", "Our DFT code, DD-RSH-CAM's screened stand-in single point with band energies (8 atoms, 192 k-points, bands at 1 k-point): 12 s on 16 vCPUs (Intel Xeon).", "Our DFT code, r²SCAN single point (8 atoms, 192 k-points): 2 s on 4 vCPUs (AMD EPYC).", "Our DFT code, HSE06 single point with band energies (8 atoms, 192 k-points, bands at 1 k-point): 17 s on 16 vCPUs (AMD EPYC).", "Our DFT code, r²SCAN single point with band energies (8 atoms, 324 k-points, bands at 4 k-points): 4 s on 4 vCPUs (AMD EPYC).", "Our DFT code, r²SCAN DFPT Γ-point phonons, permittivity and Born charges with their ground state (8 atoms, 324 k-points, 400-point k-mesh for the field's response in a reduced basis): 61 s on 16 vCPUs (Intel Xeon).", "pydefect, finite-size charge corrections, 11 runs: 2 to 3 s each on 4 vCPUs, summing to 29 s.", "Its runs, timed or not, include those on the perfect crystal, and the semilocal search for the defect's structures."]}}